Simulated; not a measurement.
{"formula": "Cs2AuF", "space_group": "Pnma", "property": "Mössbauer parameters", "of": {"nucleus": "197Au"}, "method": {"name": "r²SCAN+rVV10", "program": "dft", "known_error": "Those of linear gold(I) were 11 to 38% too small, and those of square-planar gold(III) up to 1.9 mm/s off, most of all where the measured one is near zero."}, "notes": ["Spin–orbit coupling is left out, which can move the gradients at and beside Au. In our tests it moved some heavy elements' by next to nothing, and Bi's in Bi₂Se₃ by over half.", "The line was fitted to shifts from −1.47 to +2.45 mm/s, so one outside that range may be further off.", "The remaining notes are on the crystal's structure and ground state.", "In our tests on compounds of Rh, Ir, Pd, Pt or Au with oxygen or a halogen, the gap in r²SCAN+rVV10 was typically 30 to 50% narrower than HSE06's, which may itself be too wide."], "caution": "The crystal's structure or ground state is in some doubt; see the notes after the results.", "values": {"sites": {"Au": {"isomer_shift_mm_per_s": null, "quadrupole_splitting_mm_per_s": -0.29, "Vzz_1e21_V_per_m2": -2.65, "asymmetry": 0.49, "Vzz_axis": "towards a neighbouring F"}}}, "structure": {"cell": {"a": 8.137, "b": 5.509, "c": 12.213}, "sites": [["Cs", "4c", 0.0841, 0.25, 0.1912], ["Cs", "4c", 0.1495, 0.25, 0.5542], ["Au", "4c", 0.1862, 0.25, 0.8649], ["F", "4c", 0.4146, 0.25, 0.1143]], "relaxed_in": "r²SCAN+rVV10", "starting_structure": "a calculated one from the Alexandria database"}, "ground_state": {"method": "r²SCAN+rVV10", "program": "dft", "energy_above_hull_meV_per_atom": 61, "magnetic_order": "none"}, "notes_on_the_results": {"notes": ["The parameters are for atoms at rest. Velocities are for the γ ray of 77.3 keV. The splitting has the sign of eQVzz, for the ground level's tabulated quadrupole moment Q of +547 mb (Stone, IAEA, INDC(NDS)-0833, 2021).", "At Au the isomer shift comes out as +8.20 mm/s.", "By Löwdin's projections in the DFT code, Au's d orbitals hold 9.83 electrons, and dxy + dx²−y² − (dxz + dyz)/2 − dz² is 0.00, with z along the axis of Vzz. These counts move charge from anions to cations, so they compare only between sites with like neighbours, and to about 0.03 electron. A positive imbalance makes Vzz more positive, but uneven p orbitals, which aren't counted, often outweigh it.", "The isomer shift is against a source in Pt, from the density at the nucleus by a straight line that is fitted to the measured shifts of 12 sites. It misses those by nearly a fifth of their range, so the shift isn't given as a value.", "The remaining notes are on the crystal's structure and ground state.", "The crystal's relaxation moved far from the starting structure."]}, "run_times": {"this_property": ["r²SCAN+rVV10 single point with electric field gradients (16 atoms, 105 k-points): 23 s on 4 vCPUs (Intel Xeon).", "r²SCAN+rVV10 single point (16 atoms, 105 k-points): 22 s on 16 vCPUs (Intel Xeon).", "Together these used 7.4 vCPU-minutes."]}}